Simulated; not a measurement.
{"formula": "Sr3In2Al", "space_group": "Pnma", "property": "orbital make-up of the electronic states", "method": {"name": "r²SCAN, with Löwdin's projections of the states", "program": "our DFT code", "known_error": "In our tests on 61 crystals, our DFT code and VASP agreed within 0.05 eV on a centre and 1 point on a share nine times in ten, but another choice of orbitals often changes a share by 10 to 60% of itself, and typically moves a centre by 0.1 eV, or by 0.3 for an early metal's d and 0.7 for a metal's p."}, "notes": ["Our DFT code projects the states on free atoms' orbitals, made orthogonal by Löwdin's method, and our own script averages over energy, so counts and shares are approximate.", "A shell's centre is the mean energy of the middle 80% of its filled states, over all its element's atoms, and its marks are the means around their 10% and 90% points. Its count includes its share of the bonds, so a formally empty shell has one too.", "Energies are from the Fermi level, and states are counted down to −17 eV. A shell may have gaps between its marks, so its centre is a mean and needn't be a level. Weight in a distant band can pull a mark far out, and the centre too.", "Densities of states are of both spins, and are converged to about 5%, except beside narrow peaks and in dips. Those at the Fermi level are averaged over about 0.1 eV, so beside a steep edge they take in its tail.", "The rest of the states lies in shells that aren't named, such as most elements' outer s, or in no orbital, as between the atoms. Most metals' empty p shells aren't projected on, so their neighbours' counts and shares take in part of that weight.", "The empty d shell of Sr is projected on for the shares, and not for the counts.", "The d shell of Sr is wide enough to take in part of the neighbours' states, so its weight at the Fermi level can be too high.", "These states are calculated without spin–orbit coupling, which would split In 5p."], "structure": {"cell": {"a": 13.533, "b": 4.651, "c": 13.589}, "sites": [["Sr", "4c", 0.0548, 0.25, 0.1237], ["Sr", "4c", 0.2064, 0.25, 0.7998], ["Sr", "4c", 0.3822, 0.25, 0.0612], ["In", "4c", 0.3038, 0.25, 0.4898], ["In", "4c", 0.4683, 0.25, 0.8147], ["Al", "4c", 0.1298, 0.25, 0.372]], "relaxed_in": "r²SCAN", "starting_structure": "a calculated one from the Alexandria database"}, "values": {"filled_shells": {"In 5s": {"electrons_per_atom": 1.5, "centre_eV": -5.14, "lower_mark_eV": -6.8, "upper_mark_eV": -2.2}, "In 5p": {"electrons_per_atom": 3.0, "centre_eV": -1.17, "lower_mark_eV": -3.4, "upper_mark_eV": -0.2}, "Al 3p": {"electrons_per_atom": 2.6, "centre_eV": -2.01, "lower_mark_eV": -5.5, "upper_mark_eV": -0.4}}, "states_at_the_fermi_level_per_eV_per_atom": 0.52, "mean_states_per_eV_per_atom_in_ranges_from_the_fermi_level": {"−1.5 to 0 eV": 0.72, "−0.3 to 0 eV": 0.77, "0 to 0.3 eV": 0.53, "0 to 1.5 eV": 0.64}, "shares_at_the_fermi_level_percent": {"In 5p": 47, "Sr 4d": 38, "Al 3p": 8, "In 5s": 1, "the rest": 5}, "states_at_the_fermi_level_per_eV_per_atom_of_its_element": {"Sr 4d": 0.4, "In 5s": 0.016, "In 5p": 0.74, "Al 3p": 0.25}}, "ground_state": {"method": "r²SCAN", "program": "our DFT code", "energy_above_hull_meV_per_atom": 40, "magnetic_order": "none"}, "notes_on_the_results": {"notes": ["Within 1.5 eV of the Fermi level the density of states, per eV and atom and averaged over about 0.1 eV, is highest (0.97) at −0.35 eV. It stays above half of that from −1.83 to +0.03 eV, which reaches beyond those 1.5 eV. Within 1.5 eV of the Fermi level it is lowest (0.47) at +0.05 eV."]}, "run_times": {"this_property": ["Our DFT code, r²SCAN single point with density of states, 2 runs (24 atoms, 72 k-points, 350-point k-mesh for the density of states): 85 s to 2.3 min each on 16 vCPUs.", "Of these, the runs added for the analysis of the shells (methods run: r²SCAN) used 37 vCPU-minutes.", "Of these, the runs added for the analysis of the Fermi level (methods run: r²SCAN) used 23 vCPU-minutes.", "A calculation may also rest on runs that weren't added for it."]}}